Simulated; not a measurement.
{"formula": "In2Ge2O7", "space_group": "C2/m", "property": "surface energy and band edges", "of": {"face": "(1 1 1)", "termination": "O, with InO at 0.53 Å beneath it as cut"}, "method": {"name": "r²SCAN on a slab, with HSE06 for the band edges that are marked so", "program": "dft", "known_error": "In our tests on ten faces, ionisation energies were on average 0.4 eV off in HSE06 and 0.8 in r²SCAN, and up to 1.1 and 1.7 too low (MgO), and seven faces' affinities 0.3 and 0.4 eV off on average, and up to 0.9 and 1.2; the surface energy is untested."}, "notes": ["The band edges are the crystal's own, and leave out the face's states in the gap.", "The cut breaks 4.6 Ge–O (1.75 Å) and 4.6 In–O (2.13 Å) bonds per nm², for the two new faces together.", "The slab is bare and stoichiometric. A learned potential (PET-OMat) chose its cut and starting positions, from which r²SCAN relaxed it, with its middle held. A reconstruction may have been missed.", "The remaining notes are on the crystal's structure and ground state.", "The gap in r²SCAN is typically 20 to 30% too narrow, by our tests."], "caution": "Some of these results are doubtful; see the notes after them.", "structure": {"cell": {"a": 6.7, "b": 8.825, "c": 4.944, "beta": 102.47}, "sites": [["In", "4g", 0, 0.3072, 0], ["Ge", "4i", 0.2338, 0, 0.407], ["O", "2c", 0, 0, 0.5], ["O", "4i", 0.4087, 0, 0.7269], ["O", "8j", 0.2399, 0.1654, 0.2116]], "relaxed_in": "r²SCAN", "starting_structure": "a measured one from the Crystallography Open Database", "slab": {"atoms": 66, "thickness_A": 19.7, "surface_cell": {"a": 5.54, "b": 7.89, "gamma": 83.9}}}, "values": {"surface_energy_J_per_m2": 1.12, "ionisation_energy_eV": 7.76, "electron_affinity_eV": 5.01, "ionisation_energy_hse06_eV": 8.56, "electron_affinity_hse06_eV": 4.69, "gap_at_face_eV": 2.03, "filled_surface_states_above_valence_top_eV": 0.71, "tensile_surface_stress_averaged_over_directions_N_per_m": 0.1, "outer_atoms_move_out_from_slab_middle_A": {"O": -0.16}}, "ground_state": {"method": "r²SCAN", "program": "dft", "energy_above_hull_meV_per_atom": 0, "magnetic_order": "none"}, "notes_on_the_results": {"notes": ["Relaxing forms new Ge–O bonds of 1.79 Å in place of severed ones.", "It moves O atoms by up to 1.4 Å, so the values are of a face that has rearranged, and may no longer end as it was cut.", "The surface stress isn't converged with thickness: a thinner slab gives 0.7 N/m."]}, "run_times": {"this_property": ["The learned potential PET-OMat, first guess at the structure, which DFT may not use (11 atoms): 18 s on 4 vCPUs (AMD EPYC).", "The learned potential PET-OMat, screening and relaxations of candidate slabs, 3 runs (at most 128 atoms): from 67 s (1 face) to 11 min (14 faces) on 16 vCPUs (AMD EPYC), summing to 15 min.", "r²SCAN relaxation in a fixed cell, 8 runs (cell with vacuum): from 22 s (22 atoms, 12 k-points, 4 steps) to 5.5 min (66 atoms, 9 k-points, 18 steps) on 16 vCPUs, summing to 20 min.", "r²SCAN single point, 7 runs: from 4 s (11 atoms, 90 k-points) to 21 s (33 atoms, 15 k-points, cell with vacuum) on 4 vCPUs (AMD EPYC), summing to 77 s.", "r²SCAN single point, 7 runs (cell with vacuum): from 9 s (44 atoms, 6 k-points) to 73 s (66 atoms, 12 k-points) on 16 vCPUs, summing to 3.7 min.", "r²SCAN single point with band energies, 4 runs (cell with vacuum): from 23 s (33 atoms, 20 k-points, bands at 38 k-points) to 95 s (66 atoms, 12 k-points, bands at 29 k-points) on 16 vCPUs (AMD EPYC), summing to 4.2 min.", "r²SCAN single point with band energies, 2 runs (11 atoms, bands at 1 k-point): 3 s (54 k-points) and 4 s (75 k-points) on 4 vCPUs (AMD EPYC).", "HSE06 single point with band energies (11 atoms, 75 k-points, bands at 2 k-points): 47 s on 16 vCPUs (Intel Xeon).", "HSE06 single point, 3 runs (cell with vacuum): from 70 s (22 atoms, 9 k-points) to 7.8 min (44 atoms, 6 k-points) on 16 vCPUs (AMD EPYC), summing to 11 min.", "Together these used 14 vCPU-hours.", "These runs were for 4 cuts of its faces together."]}}